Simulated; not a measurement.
{"formula": "YTaO4", "space_group": "C2/c", "property": "point defect", "of": {"defect": "interstitial Ta"}, "method": {"name": "HSE06 supercell at one k-point, with the atoms held where r²SCAN left them after a search in PBEsol, and corrected for its size", "program": "VASP 6.6.1, with our DFT code for the band gap and the permittivities, and pydefect 0.10.1 for the correction", "known_error": "This sort of defect wasn't checked systematically, but donors' levels deeper than 0.1 eV were 0.3 eV from measured ones on average, and anion vacancies' 0.5 eV."}, "notes": ["Charges from +5 to −1 were calculated, in a supercell of 60 atoms whose images lie 9.8 Å apart. There, at one mean-value k-point, away from Γ, VASP relaxed 20 defect structures with PBEsol, and then, with r²SCAN, the best at each charge that the defect held. A relaxation stops, often at its first step in the second functional, once it is predicted to gain under 4 meV more in the first or 8 meV in the second, and that gain is counted. One that runs out of steps may have up to 50 meV left. The size correction (after Kumagai and Oba) uses a static permittivity of 13 to 29 by axis.", "VASP then ran HSE06 on seven of the defect's structures and on the perfect cell, with the atoms held. Those are the states that were stable in r²SCAN or might become so, and the hybrid hasn't tested any other charge. The valence-band top is the perfect cell's highest level, moved by r²SCAN's step from its k-point to the true top, and the gap of 5.7 eV is HSE06's by our DFT code. These values leave out spin–orbit coupling, which hardly changes the ground state's gap.", "Each charge's spin was chosen in PBEsol, at a k-point that splits degenerate levels, so a higher one may be the true one. Only its likeliest places were calculated, so a lower one may have been missed. Only the nearest neighbours are listed, so longer bonds may be left out.", "In such a compound of Ta, HSE06's gap may be too wide as well as too narrow, and the levels' depths err with it.", "The remaining notes are on the crystal's structure and ground state.", "In a wide-gap oxide of Ti, V, Nb, Ta, Mo or W, the gap in r²SCAN is typically 0 to 15% below the measured edge of absorption, by our tests."], "caution": "Some of these results are doubtful; see the notes after them.", "values": {"host_band_gap_eV": 5.71, "stable_charges": [5, 3, 1, 0, -1], "further_charges_may_be_stable": true, "transition_levels": [{"charges": "+5/+3", "above_valence_band_eV": 3.03, "below_conduction_band_eV": 2.68}, {"charges": "+3/+1", "above_valence_band_eV": 3.66, "below_conduction_band_eV": 2.05}, {"charges": "+1/0", "above_valence_band_eV": 4.45, "below_conduction_band_eV": 1.27}, {"charges": "0/-1", "above_valence_band_eV": 4.73, "below_conduction_band_eV": 0.99}]}, "structure": {"cell": {"a": 6.99, "b": 10.966, "c": 5.06, "beta": 130.65}, "sites": [["Y", "4e", 0, 0.1314, 0.25], ["Ta", "4e", 0, 0.6018, 0.25], ["O", "8f", 0.1575, 0.2903, 0.6607], ["O", "8f", 0.2426, 0.4686, 0.2118]], "relaxed_in": "r²SCAN", "starting_structure": "a calculated one from the Materials Project"}, "ground_state": {"method": "r²SCAN", "program": "our DFT code", "energy_above_hull_meV_per_atom": 0, "magnetic_order": "none"}, "notes_on_the_results": {"notes": ["As the Fermi level rises through the gap, the defect's charge goes from +5 to +3, then +1, then 0, then −1. (+5/+3) lies 3.03 eV above the valence-band top and 2.68 eV below the conduction-band bottom. It takes more than one electron at once, but there the charge +4 lies 0.08 eV higher, so near that a negative U isn't shown. (+3/+1) lies 3.66 eV above the valence-band top and 2.05 eV below the conduction-band bottom. It takes more than one electron at once, but there the charge +2 lies 0.03 eV higher, so near that a negative U isn't shown. (+1/0) lies 4.45 eV above the valence-band top and 1.27 eV below the conduction-band bottom. (0/−1) lies 4.73 eV above the valence-band top and 0.99 eV below the conduction-band bottom.", "Counting from the valence-band top, the study from r²SCAN's energies, in the same gap, has (+5/+3) at 3.06 eV; (+3/+2) at 3.62 eV; (+2/+1) at 3.62 eV; (+1/0) at 4.39 eV; (0/−1) at 4.71 eV.", "At a charge of +3, it has 6 O at 1.96 to 2.25 Å. At a charge of +1, it has 6 O at 2.04 to 2.27 Å. At a charge of +5, it has 6 O at 1.86 to 2.05 Å, and one Ta atom has moved 0.9 Å away from it. At a charge of 0, with one unpaired electron and 83% of the atoms' spin on three Ta, it has 6 O at 2.10 to 2.25 Å. At a charge of −1, it has 6 O at 2.10 to 2.29 Å and 1 Ta at 2.55 Å.", "Where Ta has a partly filled d or f shell, its levels are less sure, since its structures and spins are r²SCAN's, and a hybrid too can misplace such a shell. At a charge of +5 the correction for the cell's size is 3.7 eV. It takes the charge as a point, and hasn't been tested here at so high a charge, so what rests on that state is less sure than usual.", "Another form of this crystal is 4 meV per atom lower, so this one may be unstable to a distortion that this supercell can't hold."]}, "run_times": {"this_property": ["Our DFT code, r²SCAN single point (12 atoms, 75 k-points): 8 s on 4 vCPUs (AMD EPYC).", "Our DFT code, HSE06 single point with band energies (12 atoms, 45 k-points, bands at 4 k-points): 39 s on 16 vCPUs (AMD EPYC).", "Our DFT code, r²SCAN single point with band energies (12 atoms, 147 k-points, bands at 4 k-points): 11 s on 4 vCPUs (AMD EPYC).", "Our DFT code, r²SCAN DFPT Γ-point phonons, permittivity and Born charges with their ground state (12 atoms, 75 k-points, further k-points of its own for the field's response): 18 s on 16 vCPUs (AMD EPYC).", "pydefect, finite-size charge corrections, 29 runs: 2 to 3 s each on 4 vCPUs (AMD EPYC), summing to 65 s.", "Its runs, timed or not, include those on the perfect crystal, and the semilocal search for the defect's structures."]}}